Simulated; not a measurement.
{"formula": "CaTi(SO4)3", "space_group": "R3c", "property": "infrared spectrum", "method": {"name": "r²SCAN, from the harmonic vibrations at Γ and the Born charges", "program": "dft", "known_error": "In our tests of r²SCAN on 200 measured infrared and Raman lines of 41 crystals, half of the frequencies were within 1.6% and nine in ten within 7%, soft ones worst, but no intensity was compared with a measurement."}, "notes": ["By symmetry, the optical modes are 16A1 + 33E, seen in both Raman and infrared spectra; and 17A2, seen in neither.", "Only a few kinds of bond are examined in naming a mode's motion, so it may also stretch others.", "The lines are at their harmonic, transverse frequencies. Stability away from Γ wasn't calculated. Intensities are areas, averaged over directions and for a mole of the formula as it's written. A relative one has the largest as 100, and is null where symmetry forbids the line. Brackets give the direction of the field that is absorbed. Only the main shares of the kinetic energy are given.", "The remaining notes are on the crystal's structure and ground state.", "The gap in r²SCAN is typically 20 to 30% too narrow, by our tests."], "structure": {"cell": {"a": 8.645, "c": 23.01}, "sites": [["Ca", "6a", 0, 0, -0.0001], ["Ti", "6a", 0, 0, 0.2135], ["S", "18b", 0.0842, 0.3671, 0.282], ["O", "18b", 0.0292, 0.207, 0.5674], ["O", "18b", 0.0299, 0.2696, 0.9712], ["O", "18b", 0.1026, 0.21, 0.2629], ["O", "18b", 0.2201, 0.4518, 0.3302]], "relaxed_in": "r²SCAN", "starting_structure": "a calculated one from the Materials Project"}, "values": {"infrared_active_lines": 49, "strongest_line_cm-1": 908, "its_intensity_km_per_mol": 3964, "total_intensity_km_per_mol": 21343, "highest_polar_longitudinal_frequency_cm-1": 1326, "lines": [{"frequency_cm-1": 67, "symmetry": "E (⊥ c)", "relative_intensity": 0, "raman_active": true, "kinetic_energy": "O 85%", "motion": "turns SO₄ groups"}, {"frequency_cm-1": 82, "symmetry": "A2", "relative_intensity": null, "raman_active": false, "kinetic_energy": "O 81%", "motion": "turns SO₄ groups"}, {"frequency_cm-1": 91, "symmetry": "E (⊥ c)", "relative_intensity": 0, "raman_active": true, "kinetic_energy": "O 92%", "motion": "turns SO₄ groups"}, {"frequency_cm-1": 100, "symmetry": "A1 (∥ c)", "relative_intensity": 0, "raman_active": true, "kinetic_energy": "O 65%, S 26%", "motion": "shifts SO₄ groups"}, {"frequency_cm-1": 112, "symmetry": "A2", "relative_intensity": null, "raman_active": false, "kinetic_energy": "O 75%, S 18%"}, {"frequency_cm-1": 117, "symmetry": "E (⊥ c)", "relative_intensity": 0, "raman_active": true, "kinetic_energy": "O 72%"}, {"frequency_cm-1": 119, "symmetry": "A1 (∥ c)", "relative_intensity": 0, "raman_active": true, "kinetic_energy": "O 80%", "motion": "turns SO₄ groups"}, {"frequency_cm-1": 123, "symmetry": "E (⊥ c)", "relative_intensity": 0, "raman_active": true, "kinetic_energy": "O 78%"}, {"frequency_cm-1": 135, "symmetry": "E (⊥ c)", "relative_intensity": 0, "raman_active": true, "kinetic_energy": "O 76%, S 17%"}, {"frequency_cm-1": 143, "symmetry": "A1 (∥ c)", "relative_intensity": 0, "raman_active": true, "kinetic_energy": "O 69%, S 25%", "motion": "shifts SO₄ groups"}, {"frequency_cm-1": 144, "symmetry": "E (⊥ c)", "relative_intensity": 0, "raman_active": true, "kinetic_energy": "O 68%, S 22%", "motion": "shifts SO₄ groups"}, {"frequency_cm-1": 148, "symmetry": "E (⊥ c)", "relative_intensity": 0, "raman_active": true, "kinetic_energy": "O 82%", "motion": "turns SO₄ groups"}, {"frequency_cm-1": 151, "symmetry": "A2", "relative_intensity": null, "raman_active": false, "kinetic_energy": "O 77%, S 22%", "motion": "shifts SO₄ groups"}, {"frequency_cm-1": 167, "symmetry": "E (⊥ c)", "relative_intensity": 0, "raman_active": true, "kinetic_energy": "O 84%", "motion": "turns SO₄ groups"}, {"frequency_cm-1": 177, "symmetry": "A2", "relative_intensity": null, "raman_active": false, "kinetic_energy": "O 86%", "motion": "turns SO₄ groups"}, {"frequency_cm-1": 184, "symmetry": "A1 (∥ c)", "relative_intensity": 2, "raman_active": true, "kinetic_energy": "O 81%", "motion": "turns SO₄ groups"}, {"frequency_cm-1": 190, "symmetry": "E (⊥ c)", "relative_intensity": 0, "raman_active": true, "kinetic_energy": "O 65%, S 27%", "motion": "shifts SO₄ groups"}, {"frequency_cm-1": 201, "symmetry": "E (⊥ c)", "relative_intensity": 22, "raman_active": true, "kinetic_energy": "O 49%, Ti 43%"}, {"frequency_cm-1": 207, "symmetry": "A2", "relative_intensity": null, "raman_active": false, "kinetic_energy": "O 61%, Ca 23%"}, {"frequency_cm-1": 220, "symmetry": "A1 (∥ c)", "relative_intensity": 23, "raman_active": true, "kinetic_energy": "O 59%, Ti 37%"}, {"frequency_cm-1": 252, "symmetry": "A2", "relative_intensity": null, "raman_active": false, "kinetic_energy": "Ca 43%, O 37%"}, {"frequency_cm-1": 260, "symmetry": "A1 (∥ c)", "relative_intensity": 18, "raman_active": true, "kinetic_energy": "Ca 55%, O 39%"}, {"frequency_cm-1": 260, "symmetry": "E (⊥ c)", "relative_intensity": 4, "raman_active": true, "kinetic_energy": "Ca 61%, O 30%"}, {"frequency_cm-1": 262, "symmetry": "E (⊥ c)", "relative_intensity": 63, "raman_active": true, "kinetic_energy": "Ca 43%, O 42%"}, {"frequency_cm-1": 280, "symmetry": "E (⊥ c)", "relative_intensity": 0, "raman_active": true, "kinetic_energy": "O 78%"}, {"frequency_cm-1": 290, "symmetry": "A1 (∥ c)", "relative_intensity": 31, "raman_active": true, "kinetic_energy": "O 79%", "motion": "stretches Ti–O"}, {"frequency_cm-1": 299, "symmetry": "E (⊥ c)", "relative_intensity": 26, "raman_active": true, "kinetic_energy": "O 73%", "motion": "stretches Ti–O"}, {"frequency_cm-1": 325, "symmetry": "A2", "relative_intensity": null, "raman_active": false, "kinetic_energy": "Ti 63%, O 28%"}, {"frequency_cm-1": 330, "symmetry": "E (⊥ c)", "relative_intensity": 13, "raman_active": true, "kinetic_energy": "Ti 65%, O 29%"}, {"frequency_cm-1": 379, "symmetry": "A2", "relative_intensity": null, "raman_active": false, "kinetic_energy": "O 86%"}, {"frequency_cm-1": 406, "symmetry": "E (⊥ c)", "relative_intensity": 0, "raman_active": true, "kinetic_energy": "O 100%", "motion": "bends SO₄ groups"}, {"frequency_cm-1": 434, "symmetry": "E (⊥ c)", "relative_intensity": 0, "raman_active": true, "kinetic_energy": "O 96%", "motion": "bends SO₄ groups"}, {"frequency_cm-1": 439, "symmetry": "A1 (∥ c)", "relative_intensity": 0, "raman_active": true, "kinetic_energy": "O 100%", "motion": "bends SO₄ groups"}, {"frequency_cm-1": 441, "symmetry": "A2", "relative_intensity": null, "raman_active": false, "kinetic_energy": "O 89%", "motion": "bends SO₄ groups"}, {"frequency_cm-1": 451, "symmetry": "E (⊥ c)", "relative_intensity": 0, "raman_active": true, "kinetic_energy": "O 99%", "motion": "bends SO₄ groups"}, {"frequency_cm-1": 460, "symmetry": "E (⊥ c)", "relative_intensity": 2, "raman_active": true, "kinetic_energy": "O 93%", "motion": "bends SO₄ groups"}, {"frequency_cm-1": 466, "symmetry": "A1 (∥ c)", "relative_intensity": 0, "raman_active": true, "kinetic_energy": "O 98%", "motion": "bends SO₄ groups"}, {"frequency_cm-1": 470, "symmetry": "A2", "relative_intensity": null, "raman_active": false, "kinetic_energy": "O 91%", "motion": "bends SO₄ groups"}, {"frequency_cm-1": 570, "symmetry": "E (⊥ c)", "relative_intensity": 2, "raman_active": true, "kinetic_energy": "O 73%, S 26%", "motion": "bends SO₄ groups"}, {"frequency_cm-1": 577, "symmetry": "A1 (∥ c)", "relative_intensity": 0, "raman_active": true, "kinetic_energy": "O 73%, S 26%", "motion": "bends SO₄ groups"}, {"frequency_cm-1": 580, "symmetry": "E (⊥ c)", "relative_intensity": 2, "raman_active": true, "kinetic_energy": "O 71%, S 26%", "motion": "bends SO₄ groups"}, {"frequency_cm-1": 586, "symmetry": "A2", "relative_intensity": null, "raman_active": false, "kinetic_energy": "O 76%, S 24%", "motion": "bends SO₄ groups"}, {"frequency_cm-1": 590, "symmetry": "E (⊥ c)", "relative_intensity": 0, "raman_active": true, "kinetic_energy": "O 56%, S 44%", "motion": "bends SO₄ groups"}, {"frequency_cm-1": 611, "symmetry": "A2", "relative_intensity": null, "raman_active": false, "kinetic_energy": "O 67%, S 33%", "motion": "bends SO₄ groups"}, {"frequency_cm-1": 615, "symmetry": "E (⊥ c)", "relative_intensity": 0, "raman_active": true, "kinetic_energy": "O 64%, S 28%", "motion": "bends SO₄ groups"}, {"frequency_cm-1": 616, "symmetry": "A1 (∥ c)", "relative_intensity": 0, "raman_active": true, "kinetic_energy": "O 66%, S 27%", "motion": "bends SO₄ groups"}, {"frequency_cm-1": 650, "symmetry": "A1 (∥ c)", "relative_intensity": 2, "raman_active": true, "kinetic_energy": "O 69%, S 31%", "motion": "bends SO₄ groups"}, {"frequency_cm-1": 651, "symmetry": "E (⊥ c)", "relative_intensity": 0, "raman_active": true, "kinetic_energy": "O 72%, S 26%", "motion": "bends SO₄ groups"}, {"frequency_cm-1": 668, "symmetry": "E (⊥ c)", "relative_intensity": 3, "raman_active": true, "kinetic_energy": "O 69%, S 24%", "motion": "bends SO₄ groups"}, {"frequency_cm-1": 669, "symmetry": "A2", "relative_intensity": null, "raman_active": false, "kinetic_energy": "O 68%, S 24%", "motion": "bends SO₄ groups"}, {"frequency_cm-1": 891, "symmetry": "E (⊥ c)", "relative_intensity": 37, "raman_active": true, "kinetic_energy": "O 60%, S 38%", "motion": "stretches S–O antisymmetrically"}, {"frequency_cm-1": 901, "symmetry": "A1 (∥ c)", "relative_intensity": 79, "raman_active": true, "kinetic_energy": "O 52%, S 44%", "motion": "stretches S–O antisymmetrically"}, {"frequency_cm-1": 908, "symmetry": "E (⊥ c)", "relative_intensity": 100, "raman_active": true, "kinetic_energy": "O 58%, S 39%", "motion": "stretches S–O antisymmetrically"}, {"frequency_cm-1": 977, "symmetry": "E (⊥ c)", "relative_intensity": 4, "raman_active": true, "kinetic_energy": "O 85%", "motion": "stretches S–O"}, {"frequency_cm-1": 983, "symmetry": "A2", "relative_intensity": null, "raman_active": false, "kinetic_energy": "O 86%", "motion": "stretches S–O"}, {"frequency_cm-1": 1000, "symmetry": "E (⊥ c)", "relative_intensity": 8, "raman_active": true, "kinetic_energy": "O 88%", "motion": "stretches S–O"}, {"frequency_cm-1": 1049, "symmetry": "A1 (∥ c)", "relative_intensity": 0, "raman_active": true, "kinetic_energy": "O 97%", "motion": "stretches S–O"}, {"frequency_cm-1": 1152, "symmetry": "A2", "relative_intensity": null, "raman_active": false, "kinetic_energy": "O 63%, S 37%", "motion": "stretches S–O antisymmetrically"}, {"frequency_cm-1": 1169, "symmetry": "E (⊥ c)", "relative_intensity": 19, "raman_active": true, "kinetic_energy": "O 73%, S 26%", "motion": "stretches S–O"}, {"frequency_cm-1": 1171, "symmetry": "A2", "relative_intensity": null, "raman_active": false, "kinetic_energy": "O 73%, S 27%", "motion": "stretches S–O"}, {"frequency_cm-1": 1183, "symmetry": "E (⊥ c)", "relative_intensity": 15, "raman_active": true, "kinetic_energy": "O 70%, S 29%", "motion": "stretches S–O antisymmetrically"}, {"frequency_cm-1": 1235, "symmetry": "A1 (∥ c)", "relative_intensity": 0, "raman_active": true, "kinetic_energy": "O 65%, S 35%", "motion": "stretches S–O antisymmetrically"}, {"frequency_cm-1": 1266, "symmetry": "E (⊥ c)", "relative_intensity": 10, "raman_active": true, "kinetic_energy": "O 57%, S 43%", "motion": "stretches S–O antisymmetrically"}, {"frequency_cm-1": 1280, "symmetry": "A1 (∥ c)", "relative_intensity": 28, "raman_active": true, "kinetic_energy": "O 58%, S 42%", "motion": "stretches S–O antisymmetrically"}, {"frequency_cm-1": 1290, "symmetry": "E (⊥ c)", "relative_intensity": 20, "raman_active": true, "kinetic_energy": "O 57%, S 43%", "motion": "stretches S–O antisymmetrically"}, {"frequency_cm-1": 1354, "symmetry": "A2", "relative_intensity": null, "raman_active": false, "kinetic_energy": "O 58%, S 42%", "motion": "stretches S–O antisymmetrically"}]}, "ground_state": {"method": "r²SCAN", "program": "dft", "energy_above_hull_meV_per_atom": 0, "magnetic_order": "none"}, "notes_on_the_results": {"notes": ["The Born charges, as means over directions and each element's atoms, are 2.69 for Ca, 6.13 for Ti, 4.47 for S and −1.85 for O. A line's dipole needn't follow from the mean Born charges, since their principal values run from 3.10 to 6.72 for S and from −5.16 to −0.76 for O."]}, "run_times": {"this_property": ["r²SCAN DFPT Γ-point phonons, permittivity and Born charges with their ground state (34 atoms, 50 k-points, further k-points of its own for the field's response): 2.8 min on 16 vCPUs (AMD EPYC)."]}}